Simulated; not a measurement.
{"formula": "YAgO2", "space_group": "Pnma", "property": "relaxed structure and formation energy", "method": {"name": "r²SCAN", "program": "dft", "known_error": "On oxides and halides in our tests, it missed measured formation enthalpies by 0.07 eV per atom and volumes by 1% on average. Its competing phases and elements may have used any of our builds. Put on one zero, their energies agreed within 0.13 meV per atom in nine of ten, but about one magnetic run in fifty ended in another state."}, "notes": ["A learned potential took the relaxation's first steps, and DFT finished it. No distortion of lower symmetry was looked for, except any that an order of spins or orbitals brings, so the crystal may be unstable against one.", "The hull is built from a list of measured and predicted phases of these elements, in the same method. Most of those were relaxed by a learned potential and then loosely by DFT, which in a few left the potential's cell as it was.", "In our tests the cohesive energies of 22 transition metals missed by 0.4 eV per atom on average, and a compound carries its elements' errors in proportion.", "A label such as O1 counts that element's sites, in the structure's order.", "The formation energy is relative to fcc Ag, hcp Y (ferromagnetic in r²SCAN, unlike the real metal; the moments lower that metal by about 40 meV per Y atom) and O₂ molecules.", "r²SCAN puts Cu's and Ag's filled d levels too high, so such a compound's gap is typically 0.8 to 1.5 eV too narrow, and can close."], "values": {"formation_energy_eV_per_atom": -2.424, "energy_above_hull_meV_per_atom": 57, "cohesive_energy_eV_per_atom": 5.59, "band_gap_eV": 2.09, "gap_is_direct": true, "least_direct_gap_eV": 2.09, "density_g_per_cm3": 6.45, "volume_Å3_per_atom": 14.72, "magnetic_order": "none", "dimensions_of_bonding": 3, "is_polar": false, "nearest_neighbours_Å": {"Ag–O": 2.09, "Y–O": 2.27}, "neighbours": {"Ag": "2 O at 2.09 and 2.13 Å (157° apart), 2 Ag at 2.81 Å and 1 Y at 3.05 Å", "Y": "6 O at 2.27 to 2.37 Å and 1 Ag at 3.05 Å [YO₆ octahedron, angles 75 to 101°]", "O1": "1 Ag at 2.09 Å and 3 Y (2 at 2.27 and 1 at 2.30 Å)", "O2": "1 Ag at 2.13 Å and 3 Y (2 at 2.33 and 1 at 2.37 Å)"}, "shortest_distances_of_other_pairs_Å": {"Y–Y": 3.49}, "lowest_mixture_of_other_formulas": [{"formula": "Y2O3", "space_group": "Ia-3", "share_of_atoms": 0.625, "formation_energy_eV_per_atom": -3.871, "structure_is_from": "the Materials Project"}, {"formula": "Ag2O", "space_group": "Pn-3m", "share_of_atoms": 0.375, "formation_energy_eV_per_atom": -0.148, "structure_is_from": "the Materials Project"}], "energy_above_that_mixture_meV_per_atom": 51}, "structure": {"cell": {"a": 11.474, "b": 3.489, "c": 5.882}, "sites": [["Ag", "4c", 0.096, 0.25, 0.0034], ["Y", "4c", 0.3615, 0.25, 0.0006], ["O", "4c", 0.0437, 0.25, 0.6627], ["O", "4c", 0.214, 0.25, 0.2825]], "relaxed_in": "r²SCAN", "before_relaxation": {"source": "a calculated one from the Open Quantum Materials Database", "space_group": "P2_12_12_1", "cell": {"a": 3.491, "b": 5.868, "c": 11.515}, "sites": [["Ag", "4a", 0.2208, 0.2389, 0.0959], ["Y", "4a", 0.2375, 0.7571, 0.8612], ["O", "4a", 0.2383, 0.5841, 0.0417], ["O", "4a", 0.2399, 0.9593, 0.2163]]}}, "notes_on_the_results": {"notes": ["The crystal's relaxation began in space group P2_12_12_1 with 16 atoms in the primitive cell, and ended within 0.03 Å of the higher symmetry of space group Pnma.", "Through its 6 O, Y shares edges with 4 Y, and corners with 4 Y (Y–O–Y 131°). That count leaves out Ag.", "The crystal lies 57 meV per atom above another structure of this formula, one from the Materials Project in space group P6_3/mmc. That structure has a formation energy of −2.481 eV per atom and 16.5 Å³ per atom, and is listed with 8 atoms in its primitive cell. On its own mesh of k-points, that structure's gap is 2.9 eV in r²SCAN. The Materials Project or the COD lists a sample in that space group.", "No moments survive from a start with parallel spins.", "The band gap is direct, at Γ."]}, "run_times": {"relaxation_and_ground_state": ["The learned potential PET-MAD, first guess at the structure, which DFT may not use (16 atoms): 16 s on 4 vCPUs (AMD EPYC).", "r²SCAN single point, 2 runs (16 atoms): 17 s (48 k-points, spin-polarised) and 19 s (160 k-points) on 4 vCPUs (AMD EPYC).", "r²SCAN relaxation, 2 runs (16 atoms, 48 k-points): 22 s (6 steps) and 28 s (5 steps) on 4 vCPUs.", "r²SCAN single point with band energies (16 atoms, 48 k-points, bands at 70 k-points): 9 s on 16 vCPUs (AMD EPYC).", "r²SCAN single point with band energies (16 atoms, 48 k-points, bands at 5 k-points): 10 s on 4 vCPUs (AMD EPYC).", "Together these used 9.9 vCPU-minutes."]}}